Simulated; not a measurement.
{"formula": "ScSi", "space_group": "Pnma", "property": "surface energy and work function", "of": {"face": "(1 0 0)", "termination": "Sc, with Si at 1.04 Å beneath it as cut"}, "method": {"name": "r²SCAN on a slab", "program": "dft", "known_error": "In our r²SCAN tests, work functions were 0.2 eV too low on average and up to 0.7 (37 faces of 16 crystals), and five elements' mean surface energies within 21% of measurement; compounds' are untested."}, "notes": ["The surface stress is rough: in our test on one face of a metal, it went from 0.8 to 1.9 N/m with the mesh and the thickness.", "The cut breaks 30.7 Sc–Si (2.77 to 2.98 Å) and 20.5 Sc–Sc (3.40 Å) bonds per nm², for the two new faces together.", "The slab is bare and stoichiometric. A learned potential (PET-OMat) chose its cut and starting positions, from which r²SCAN relaxed it. A reconstruction may have been missed, and no other thickness was tried."], "structure": {"cell": {"a": 7.393, "b": 3.662, "c": 5.336}, "sites": [["Sc", "4c", 0.1803, 0.25, 0.1178], ["Si", "4c", 0.0396, 0.25, 0.6368]], "relaxed_in": "r²SCAN", "starting_structure": "a calculated one from the Alexandria database", "slab": {"atoms": 16, "thickness_A": 14.8, "surface_cell": {"a": 3.66, "b": 5.34, "gamma": 90.0}}}, "values": {"surface_energy_J_per_m2": 1.92, "work_function_eV": 2.32, "tensile_surface_stress_averaged_over_directions_N_per_m": 0.1, "outer_atoms_move_out_from_slab_middle_A": {"Sc": -0.27}}, "ground_state": {"method": "r²SCAN", "program": "dft", "energy_above_hull_meV_per_atom": 6, "magnetic_order": "none"}, "notes_on_the_results": {"notes": ["The remaining notes are on the crystal's structure and ground state.", "The crystal lies 6 meV per atom above another structure of this formula, one from the Materials Project in space group Cmcm."]}, "run_times": {"this_property": ["The learned potential PET-OMat, first guess at the structure, which DFT may not use (8 atoms): 10 s on 4 vCPUs (AMD EPYC).", "The learned potential PET-OMat, screening and relaxations of candidate slabs, 3 runs (at most 112 atoms): from 30 s (1 face) to 1.8 min (13 faces) on 16 vCPUs (Intel Xeon), summing to 3.1 min.", "r²SCAN relaxation in a fixed cell, 3 runs (cell with vacuum): from 29 s (24 atoms, 50 k-points, 6 steps) to 49 s (32 atoms, 28 k-points, 5 steps) on 16 vCPUs (Intel Xeon), summing to 1.8 min.", "r²SCAN single point, 6 runs: from 14 s (8 atoms, 1,485 k-points) to 51 s (32 atoms, 66 k-points, cell with vacuum) on 16 vCPUs (Intel Xeon), summing to 2.6 min.", "Together these used 2.0 vCPU-hours.", "These runs were for 3 cuts of its faces together."]}}